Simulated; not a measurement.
{"material": "amorphous C₂₈N₂₈Si₂₆H₁₈ at 2.897 g/cm³", "family": "covalent amorphous films", "design": {"base": "C", "second": "N", "second_percent": 28, "third": "H", "third_percent": 18, "fourth": "Si", "fourth_percent": 26, "packing": 102}, "nominal_atomic_percent": {"C": 28.0, "H": 18.0, "N": 28.0, "Si": 26.0}, "method": "One cell of this glass, which learned potentials quenched from the melt and DFT then relaxed. One cell's values scatter about the glass's. Springs hindered gas molecules from forming while it was hot, and where there is Si they also hinder any O from bonding to C or H. The density is an input. So fast a quench leaves far more dangling bonds than a real film has, and the composition may really crystallise or unmix. VASP then calculated the cells in r²SCAN+rVV10 at one k-point, without spin. A cell counts as relaxed if no force is over 0.15 eV/Å. A learned potential proposes how the ions follow a strain or a field, and directions in which it slides are pinned. That can leave one cell's modulus a fifth too high. The moduli are Voigt's averages, an upper bound. Neighbours are counted within 0.4 Å of the sum of their covalent radii but not across four-membered rings, and their means are over the atoms other than hydrogen. The mean bond length averages each kind of bond's median, and leaves out bonds to hydrogen. The formation energy is from the elements' crystals and molecules, whose runs had their own cutoff and k-meshes, with no correction. The electrons' responses are plain r²SCAN's. The spectrum is of independent electrons on a finer mesh, with the empty bands raised by HSE06's shift. The index is at 633 nm, from ε∞ in a finite field, with that spectrum's dispersion. A defect's absorption can pull a cell's index below √ε∞.", "check_against_measurements": {"summary": "Against measurements on deposited films, at their measured densities, this method's mean error, and its root-mean-square error in a change, were: Young's modulus 15% high and 31% (9 cases, and 4 with no value); index 31% high and 76% (10 cases, and 7 with no value); dielectric constant κ 4% low and 23% (13 cases, and 1 with no value). Over amorphous materials of all sorts, they were 1% high and 2% for 50 bond lengths, and 1% high and 13% for 53 coordination numbers. The index did no better than predicting no change. No formation energy or thermal conductivity was compared.", "properties": {"Young's modulus": {"bar": "missed, with an error in a change of 31%, against a bar of 22% and 143% for predicting no change", "least_change_taken_as_resolved": "37%"}, "dielectric constant κ": {"bar": "missed, with an error in a change of 23%, against a bar of 15% and 40% for predicting no change", "least_change_taken_as_resolved": "27%"}, "mean bond length": {"bar": "missed, with an error in a change of 2.7% among films, against a bar of 2% and 22% for predicting no change", "least_change_taken_as_resolved": "4%"}, "mean coordination number": {"bar": "missed, with an error in a change of 13% (15% among films), against a bar of 10% and 69% for predicting no change", "least_change_taken_as_resolved": "17%"}}, "failed": {"refractive index": "an error in a change of 76%, against a bar of 3.5% and 18% for predicting no change"}}, "atoms_in_the_cell": {"C": 32, "H": 20, "N": 32, "Si": 30}, "density_g_per_cm3": 2.897, "youngs_modulus_gpa": 280.996, "mean_coordination": 3.468, "mean_bond_length_angstrom": 1.691, "formation_energy_ev_per_atom": -0.431, "pressure_gpa": 8.458, "bulk_modulus_gpa": 200.575, "shear_modulus_gpa": 110.933, "hse06_gap_between_levels_at_gamma_ev": 1.474, "failures": ["It gave no response to a field. The electrons didn't reach self-consistency."], "structure_from_the_learned_potential": {"cubic_cell_side_angstrom": 9.905, "positions_angstrom": {"C": [[1.972, 8.606, 5.465], [1.716, 9.806, 2.819], [6.606, 5.0, 1.459], [6.096, 6.529, 7.895], [2.89, 6.408, 2.423], [8.875, 4.757, 9.634], [1.896, 0.036, 5.278], [5.508, 3.98, 1.181], [9.612, 4.674, 8.39], [2.055, 9.229, 8.29], [4.162, 4.427, 1.708], [8.139, 9.552, 2.802], [7.514, 6.593, 7.76], [1.473, 0.394, 1.414], [0.587, 5.551, 7.591], [4.879, 6.621, 1.09], [4.482, 7.839, 0.609], [1.776, 7.792, 4.321], [7.952, 4.704, 2.023], [0.924, 8.38, 8.824], [3.452, 8.509, 1.175], [4.004, 5.844, 1.857], [5.26, 8.992, 3.421], [1.882, 0.72, 3.988], [9.047, 5.136, 1.065], [1.649, 5.714, 3.077], [8.898, 9.695, 4.08], [5.518, 5.272, 7.342], [1.352, 6.485, 4.352], [1.979, 8.477, 3.059], [6.267, 6.278, 1.102], [2.723, 7.775, 2.135]], "H": [[7.991, 4.126, 9.539], [9.073, 0.834, 4.323], [3.886, 3.925, 2.623], [5.454, 3.928, 0.082], [1.187, 1.545, 4.007], [9.888, 9.274, 3.926], [5.415, 8.92, 2.357], [5.64, 0.036, 3.758], [4.191, 8.98, 3.62], [5.792, 6.647, 8.935], [7.951, 6.0, 6.967], [5.083, 8.336, 9.798], [1.722, 0.311, 8.014], [1.407, 4.894, 7.289], [8.659, 0.261, 2.095], [3.92, 6.801, 4.419], [6.084, 4.397, 7.685], [7.163, 0.082, 2.852], [2.816, 9.326, 9.042], [1.878, 0.675, 6.134]], "N": [[2.667, 3.158, 4.158], [6.738, 8.445, 5.794], [6.525, 1.416, 0.371], [4.223, 1.48, 2.177], [6.979, 2.254, 2.968], [4.962, 1.754, 4.866], [3.406, 4.594, 6.104], [0.703, 3.002, 6.313], [1.72, 5.84, 0.258], [8.485, 2.121, 8.364], [9.125, 2.164, 1.096], [3.947, 1.17, 9.438], [8.832, 5.027, 5.143], [8.213, 7.471, 8.432], [3.22, 2.007, 6.899], [4.386, 9.256, 6.734], [8.651, 9.876, 6.941], [6.24, 9.182, 8.688], [4.794, 6.681, 4.925], [1.7, 3.352, 1.494], [9.798, 3.131, 3.568], [9.462, 7.693, 6.14], [6.176, 4.376, 4.496], [7.114, 7.42, 1.036], [3.08, 6.78, 7.829], [9.793, 7.696, 1.659], [8.669, 9.603, 0.025], [5.981, 1.504, 7.405], [7.848, 2.39, 5.595], [3.224, 3.989, 8.865], [1.26, 2.145, 9.021], [7.448, 6.968, 3.683]], "Si": [[5.781, 2.218, 1.705], [0.574, 6.129, 1.515], [0.061, 2.936, 8.009], [7.714, 1.427, 7.032], [7.62, 5.291, 3.894], [1.562, 6.656, 8.686], [3.577, 1.74, 3.749], [0.322, 8.971, 0.568], [8.365, 8.869, 5.575], [6.043, 7.72, 4.412], [0.894, 2.039, 0.818], [3.738, 5.175, 7.688], [8.166, 7.81, 2.33], [5.01, 5.121, 5.559], [2.939, 2.29, 8.557], [0.119, 6.155, 5.769], [9.285, 3.347, 5.223], [6.45, 2.653, 4.552], [2.452, 3.209, 5.868], [5.591, 0.861, 8.968], [1.467, 3.83, 3.123], [3.333, 0.447, 1.042], [2.945, 8.334, 6.998], [4.621, 1.09, 6.424], [2.668, 4.416, 0.527], [8.48, 2.987, 2.421], [8.191, 1.36, 9.865], [7.451, 8.441, 9.625], [5.798, 8.38, 7.207], [9.423, 8.485, 7.666]]}}, "structure_relaxed_by_dft": {"cubic_cell_side_angstrom": 9.905, "positions_angstrom": {"C": [[1.973, 8.623, 5.467], [1.714, 9.815, 2.837], [6.606, 4.987, 1.452], [6.118, 6.55, 7.883], [2.869, 6.412, 2.388], [8.847, 4.692, 9.656], [1.872, 0.055, 5.294], [5.509, 3.975, 1.164], [9.481, 4.682, 8.35], [2.081, 9.221, 8.315], [4.171, 4.425, 1.726], [8.125, 9.559, 2.811], [7.559, 6.561, 7.77], [1.493, 0.408, 1.401], [0.573, 5.552, 7.595], [4.871, 6.593, 1.032], [4.476, 7.817, 0.558], [1.765, 7.805, 4.319], [7.939, 4.691, 2.051], [0.945, 8.375, 8.838], [3.466, 8.493, 1.159], [3.998, 5.843, 1.829], [5.239, 9.012, 3.41], [1.845, 0.735, 4.007], [9.025, 5.14, 1.055], [1.632, 5.728, 3.058], [8.917, 9.706, 4.069], [5.538, 5.288, 7.343], [1.36, 6.492, 4.352], [1.989, 8.498, 3.06], [6.27, 6.257, 1.084], [2.72, 7.774, 2.108]], "H": [[7.975, 4.028, 9.593], [9.073, 0.846, 4.328], [3.897, 3.937, 2.653], [5.421, 3.934, 0.067], [1.14, 1.553, 4.017], [9.902, 9.284, 3.897], [5.39, 8.921, 2.346], [5.621, 0.055, 3.75], [4.171, 8.995, 3.633], [5.797, 6.687, 8.912], [7.984, 6.032, 6.931], [5.078, 8.33, 9.753], [1.748, 0.309, 8.049], [1.417, 4.894, 7.365], [8.617, 0.261, 2.077], [3.924, 6.822, 4.448], [6.092, 4.402, 7.685], [7.139, 0.064, 2.899], [2.851, 9.288, 9.07], [1.908, 0.695, 6.153]], "N": [[2.66, 3.165, 4.157], [6.756, 8.484, 5.772], [6.523, 1.389, 0.379], [4.217, 1.486, 2.173], [6.974, 2.237, 2.973], [4.957, 1.757, 4.863], [3.426, 4.589, 6.111], [0.708, 3.005, 6.317], [1.692, 5.809, 0.251], [8.483, 2.094, 8.374], [9.124, 2.145, 1.111], [3.956, 1.181, 9.428], [8.844, 5.035, 5.143], [8.257, 7.447, 8.456], [3.227, 2.018, 6.897], [4.402, 9.259, 6.735], [8.665, 9.868, 6.94], [6.256, 9.179, 8.68], [4.811, 6.696, 4.934], [1.714, 3.346, 1.501], [9.797, 3.127, 3.578], [9.478, 7.689, 6.145], [6.188, 4.376, 4.495], [7.104, 7.412, 1.036], [3.093, 6.788, 7.85], [9.798, 7.709, 1.679], [8.674, 9.592, 0.034], [5.988, 1.5, 7.399], [7.849, 2.383, 5.595], [3.239, 3.991, 8.868], [1.254, 2.171, 9.016], [7.453, 6.984, 3.688]], "Si": [[5.78, 2.214, 1.699], [0.538, 6.121, 1.509], [0.029, 2.967, 8.013], [7.721, 1.419, 7.029], [7.634, 5.299, 3.891], [1.555, 6.641, 8.682], [3.557, 1.746, 3.749], [0.338, 8.975, 0.575], [8.399, 8.865, 5.562], [6.047, 7.747, 4.402], [0.894, 2.043, 0.818], [3.757, 5.183, 7.695], [8.166, 7.815, 2.326], [5.027, 5.126, 5.558], [2.939, 2.297, 8.553], [0.153, 6.143, 5.785], [9.286, 3.356, 5.24], [6.45, 2.651, 4.552], [2.447, 3.22, 5.869], [5.601, 0.851, 8.961], [1.455, 3.844, 3.123], [3.331, 0.455, 1.024], [2.958, 8.332, 7.001], [4.621, 1.093, 6.426], [2.664, 4.414, 0.53], [8.478, 2.981, 2.427], [8.193, 1.342, 9.878], [7.465, 8.426, 9.621], [5.823, 8.379, 7.19], [9.44, 8.48, 7.676]]}}, "run_times": ["melt and quenches on learned NEPs in LAMMPS, and an anneal on PET-MAD-S 1.6, 6 runs (112 to 114 atoms): 3,433 to 6,088 s each on 4 vCPUs (AMD EPYC, Intel Xeon).", "r²SCAN+rVV10 relaxation in VASP, 6 runs (112 to 114 atoms): 301 to 3,760 s each on 16 vCPUs (AMD EPYC, Intel Xeon).", "r²SCAN response to a field in VASP, with no result, 2 runs: 78 to 3,556 s each on 16 vCPUs (AMD EPYC).", "r²SCAN+rVV10 elastic constants in VASP, 6 runs (112 to 114 atoms): 690 to 1,161 s each on 16 vCPUs (AMD EPYC, Intel Xeon).", "HSE06 levels in VASP, 4 runs (112 to 114 atoms): 74 to 1,161 s each on 16 vCPUs (AMD EPYC, Intel Xeon).", "r²SCAN optical spectrum in VASP, 4 runs (112 to 114 atoms): 286 to 527 s each on 16 vCPUs (AMD EPYC, Intel Xeon).", "r²SCAN response to a field in VASP, 2 runs (112 to 113 atoms): 1,001 to 1,633 s each on 16 vCPUs (Intel Xeon).", "r²SCAN+rVV10 force constants in VASP, 2 runs (112 to 113 atoms): 536 to 846 s each on 16 vCPUs (AMD EPYC, Intel Xeon)."]}